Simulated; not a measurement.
{"formula": "C6H11BrN2O", "space_group": "P-1", "property": "refractive index and optical absorption", "method": {"name": "r²SCAN+rVV10 by independent particles, moved to HSE06's gap, without excitons, local fields, phonons or spin–orbit coupling", "program": "dft", "known_error": "In our tests on three crystals of molecules or rare-gas atoms the refractive index was 6 to 9% too high, partly because their relaxed cells are denser than the measured ones."}, "notes": ["Local fields, which are strong in a molecule or a molecular ion, would lower the index most along its bonds, and can halve the birefringence, though they hardly changed a carbonate's.", "The onsets rest on HSE06's gap, which is too narrow in such crystals, and leave out excitons, which lower a real edge and so take back much of that error, or reverse it. In our two tests, that gap lay 0.3 and 0.4 eV above the measured edge of absorption.", "Coordinates of k are in the reciprocal axes of the conventional cell.", "The remaining notes are on the crystal's structure and ground state.", "In a crystal of molecules, the gap in r²SCAN+rVV10 was typically 35 to 45% narrower than by G₀W₀ in our tests."], "structure": {"cell": {"a": 6.849, "b": 7.972, "c": 8.335, "alpha": 106.16, "beta": 110.39, "gamma": 96.93}, "sites": [["C", "2i", 0.192, 0.2851, 0.5073], ["C", "2i", 0.2073, 0.4789, 0.3364], ["C", "2i", 0.2676, 0.4275, 0.6662], ["C", "2i", 0.2816, 0.631, 0.4986], ["C", "2i", 0.3107, 0.6018, 0.6594], ["C", "2i", 0.3198, 0.8143, 0.487], ["H", "2i", 0.1013, 0.2022, 0.232], ["H", "2i", 0.143, 0.3785, 0.0668], ["H", "2i", 0.1471, 0.146, 0.4954], ["H", "2i", 0.1735, 0.8344, 0.3933], ["H", "2i", 0.2266, 0.6115, 0.1619], ["H", "2i", 0.4786, 0.8193, 0.0973], ["H", "2i", 0.2881, 0.4047, 0.7925], ["H", "2i", 0.2686, 0.8819, 0.0517], ["H", "2i", 0.3666, 0.717, 0.7839], ["H", "2i", 0.3715, 0.9165, 0.6212], ["H", "2i", 0.4405, 0.8335, 0.4319], ["O", "2i", 0.3318, 0.7884, 0.0879], ["N", "2i", 0.1647, 0.3132, 0.3484], ["N", "2i", 0.1725, 0.4923, 0.1737], ["Br", "2i", 0.1752, 0.0953, 0.892]], "relaxed_in": "r²SCAN+rVV10", "starting_structure": "a measured one from the Crystallography Open Database"}, "values": {"refractive_index_at_long_wavelengths": 1.75, "electronic_permittivity": 3.06, "refractive_index_at_589_nm": 1.8, "refractive_index_at_589_nm_by_polarisation": {"at 10° from a": 1.59, "at 43° from b": 1.82, "at 24° from c": 1.96}, "birefringence_at_long_wavelengths": 0.311, "birefringence_at_589_nm": 0.368, "abbe_number": 20, "onset_of_direct_absorption_at_1_per_μm_eV": 3.93, "onset_above_band_gap_eV": 0.08, "onset_of_direct_absorption_at_10_per_μm_eV": 3.99, "direct_absorption_at_589_nm_per_μm": 0, "efficiency_of_an_ideal_solar_cell_0.5_μm_thick_by_direct_absorption_percent": 0.1}, "ground_state": {"method": "r²SCAN+rVV10", "program": "dft", "energy_above_hull_meV_per_atom": 113, "magnetic_order": "none"}, "notes_on_the_results": {"notes": ["Every transition is moved up by 0.79 eV, which makes the least direct gap 3.93 eV, as in HSE06. The band gap in HSE06 is 3.85 eV, and without phonons nothing is absorbed between the two.", "The transition across r²SCAN+rVV10's least direct gap, at a point near k = (−0.38, 0.08, 0.4), is weak: its Kane energy 2|p|²/m is 0.23 eV, as a mean over polarisations. The first transition at that point whose mean Kane energy is 1 eV or more lies 1.44 eV higher. But absorption is strong just above that gap, so the transition across the least direct gap doesn't describe the edge.", "Some polarisation reaches 1 per μm at 3.93 eV, and each has done so by 4.44 eV. But they don't all reach it at once until 4.68 eV.", "Up to 11 eV, the mean ε₂, smoothed by 0.1 eV, has 6 peaks, of which the lowest in energy and the most prominent are 1.8 at 4.1 eV, 3.3 at 5.5 eV, 1.8 at 6.4 eV and 3.0 at 7.3 eV."]}, "run_times": {"this_property": ["HSE06 single point with band energies (42 atoms, 18 k-points, bands at 7 k-points): 17 s on 16 vCPUs (AMD EPYC).", "r²SCAN+rVV10 single point with independent-particle optics (42 atoms, 48 k-points, 157 bands, k·p interpolation between the k-points): 30 s on 16 vCPUs (AMD EPYC).", "r²SCAN+rVV10 single point with independent-particle optics (42 atoms, 48 k-points, 1 k-point for the optics, 59 empty bands): 18 s on 16 vCPUs (AMD EPYC).", "Together these used 17 vCPU-minutes."]}}